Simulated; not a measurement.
{"formula": "C12H10Cl2CuN2O5", "space_group": "P-1", "property": "Bader charges", "method": {"name": "r²SCAN+rVV10, with Bader's analysis of the density", "program": "our DFT code", "known_error": "In our tests on over 100 crystals, our DFT code's and VASP's mean charges of an element differed by 0.01 e in the median, and by about 0.3 e at most, in perchlorates, where our DFT code's match a calculation with all the electrons."}, "notes": ["Sites are numbered by element in the order of the structure's list, and are given only where an element's atoms differ by 0.05 e or more.", "A Bader charge is not an oxidation state: in a salt it's usually smaller, and in an alloy it also counts how the atoms share the space.", "Our own script averages the atoms' charges, and gives any maximum of the density on a bond between two like atoms of a non-metal or metalloid to those atoms.", "The remaining notes are on the crystal's structure and ground state.", "r²SCAN binds monovalent Cu in halides too weakly against divalent Cu and the metal, by 0.3 to 0.5 eV for each Cu atom in our tests against measurement. So it makes the real CuCl, CuBr and CuI unstable, and halides with less Cu too stable.", "Without a U, the gap in r²SCAN+rVV10 of a compound with moments on an open d shell can be several times too narrow.", "r²SCAN+rVV10 can choose the wrong magnetic order, or give one to a crystal that really has none."], "caution": "The crystal's structure or ground state is in some doubt; see the notes after the results.", "structure": {"cell": {"a": 7.117, "b": 9.162, "c": 11.5, "alpha": 109.61, "beta": 97, "gamma": 107.5}, "sites": [["N", "2i", 0.0823, 0.3449, 0.3839], ["N", "2i", 0.1602, 0.6094, 0.3336], ["H", "2i", 0.1297, 0.0362, 0.6175], ["H", "2i", 0.1544, 0.2396, 0.5061], ["H", "2i", 0.1475, 0.8922, 0.2124], ["H", "2i", 0.1875, 0.1861, 0.0523], ["H", "2i", 0.2351, 0.6235, 0.9244], ["H", "2i", 0.2954, 0.8364, 0.8843], ["H", "2i", 0.3359, 0.8568, 0.3921], ["H", "2i", 0.3456, 0.0548, 0.1192], ["H", "2i", 0.3816, 0.2305, 0.2209], ["H", "2i", 0.4756, 0.6591, 0.1385], ["Cu", "2i", 0.3075, 0.5701, 0.4739], ["C", "2i", 0.0033, 0.4759, 0.2481], ["C", "2i", 0.0395, 0.6737, 0.724], ["C", "2i", 0.0512, 0.2164, 0.4191], ["C", "2i", 0.0566, 0.3653, 0.8704], ["C", "2i", 0.1043, 0.9359, 0.6504], ["C", "2i", 0.109, 0.5157, 0.8558], ["C", "2i", 0.1041, 0.7724, 0.2195], ["C", "2i", 0.172, 0.3504, 0.9807], ["C", "2i", 0.1974, 0.8229, 0.7987], ["C", "2i", 0.2092, 0.7541, 0.3199], ["C", "2i", 0.2315, 0.955, 0.7605], ["C", "2i", 0.4102, 0.1109, 0.8358], ["O", "2i", 0.1024, 0.2009, 0.98], ["O", "2i", 0.2833, 0.1377, 0.1464], ["O", "2i", 0.3155, 0.4663, 0.0627], ["O", "2i", 0.4061, 0.2372, 0.8071], ["O", "2i", 0.4534, 0.8821, 0.084], ["Cl", "2i", 0.4192, 0.5156, 0.6443], ["Cl", "2i", 0.4836, 0.1625, 0.4251]], "relaxed_in": "r²SCAN+rVV10", "starting_structure": "a measured one from the Crystallography Open Database"}, "values": {"mean_charges_e": {"N": -1.31, "H": 0.34, "Cu": 1.04, "C": 0.47, "O": -1.24, "Cl": -0.63}, "charges_of_unlike_sites_e": {"H1": 0.1, "H2": 0.14, "H3": 0.14, "H4": 0.67, "H5": 0.13, "H6": 0.13, "H7": 0.16, "H8": 0.63, "H9": 0.62, "H10": 0.67, "C1": 0.55, "C2": 0.53, "C3": 0.55, "C4": 0.0, "C5": 0.02, "C6": 0.01, "C7": 0.0, "C8": 1.72, "C9": 0.02, "C10": 0.52, "C11": 0.02, "C12": 1.7}, "mean_basin_volumes_Å3": {"N": 12.7, "H": 4.0, "Cu": 11.5, "C": 8.8, "O": 17.1, "Cl": 29.1}}, "ground_state": {"method": "r²SCAN+rVV10", "program": "our DFT code", "energy_above_hull_meV_per_atom": 180, "magnetic_order": "ferromagnetic", "kind_of_order_is_decided_in_this_method": false}, "notes_on_the_results": {"notes": ["The remaining notes are on the crystal's structure and ground state.", "Its volume ends 5% smaller than in the measured structure from which it began. The calculation leaves out thermal and zero-point expansion.", "The magnetic order is undecided, since the lowest states are too close to rank with confidence.", "The gap depends on the order: in r²SCAN+rVV10 and on the same k-points, another state, with opposed spins and no net moment, has a gap that is 0.07 eV wider."]}, "run_times": {"this_property": ["Our DFT code, r²SCAN+rVV10 single point with Bader charges (64 atoms, 72 k-points, spin-polarised): 2.5 min on 16 vCPUs (Intel Xeon)."]}}